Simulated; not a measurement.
{"material": "amorphous Ta₂O₅", "defect": "interstitial Ti", "method": "These results are calculated by density functional theory, in the hybrid HSE06 unless a key names another functional. The film is modelled by 6 periodic cells, with no surface, which were chosen from 8 for a low energy and a wide gap. First the learned potential PET-MAD-S 1.6 quenched them from the melt at about 70 K/ps, with springs to keep hot anions from pairing. r²SCAN then aged each by keeping whichever of over 100 local disturbances lowered it, and r²SCAN+rVV10 relaxed it to zero stress. Plain r²SCAN then relaxed its atoms once more. Each site is a random hollow of a cell. The film only relaxes about the defect, and isn't melted or annealed with it, so an impurity that was there during growth may be bonded otherwise. The search can move the defect by a bond or more, and to another place at each charge. Our plane-wave PAW DFT code relaxed each charge at fixed volume and spin, first in r²SCAN (500 eV) from distorted starts and from the neighbouring charges' structures, and then in HSE06 (450 eV) from the best of those, at Γ. Spin–orbit coupling and zero-point motion are left out. Charged cells have Kumagai and Oba's correction, and vertical levels that of Gake et al., both in our own code, with the film's dielectric constants from perturbation theory in r²SCAN, at Γ in one to three of its cells.", "known_error": "In our tests, mostly on vacancies, H and main-group guests in oxides and nitrides, a site's thermodynamic level in HSE06 moved by 0.05 eV in VASP at the same structures (root mean square), by 0.2 in a cell four times as large, and by 0.2 with 60% more starts, which moved a mean of six sites by 0.1. Most hardly moved, and a few by 1 eV or more. Those starts moved HSE06's vertical levels by 0.4 eV, and formation energies in both HSE06 and r²SCAN by 0.2, apart from two sites in Si₃N₄. Where we compared them, HSE06's gaps of such cells lay from about 1.5 eV under measured ones (SiO₂ and AlN) to about 1 over (Nb₂O₅), so whether a level near an edge is in a real film's gap isn't settled.", "check_against_measurements": "In HSE06, eleven vertical levels in amorphous oxides were 0.9 eV from measured absorption, photoemission and detrapping energies (root mean square), which misses our bar of 0.6, though an absorption also has the attraction that these leave out. The error in a change was 1.2 eV, against 2.1 for predicting none. HSE06's thermodynamic levels in two silicate glasses failed against redox potentials in melts: under 80% of pairs were in order, and changes were worse than predicting none. A melt compensates each charge and these cells don't, and the errors follow the defect's charge, by about 1 eV for each unit.", "definitions": "A level is the Fermi level at which two relaxed charges are equal in energy, whatever barrier lies between them. A vertical level keeps the atoms of its first charge, and has no attraction between electron and hole. Each method's edges are its own highest filled and lowest empty levels of the same cell with nothing added. They can be tail states, and they and the film's own traps can lie on the miscoordinated atoms that a fast quench leaves. U is the level at which a charge gains an electron less that at which it loses one. It is given only at sites where every carrier is on or beside the defect, and the spin on the Ti changes in both steps with no bond between anions made or broken, so its mean needn't be the difference of the mean levels. A carrier counts as spread if under about half of it lies in a sphere of 15 atoms' volume. So small a cell can't hold a shallow, hydrogen-like state. A state with no unpaired electron is spin-restricted. Each method has its own state of each charge, which is the lowest that it found, except that one with a spread carrier has to be 0.7 eV lower to count, and one with a carrier trapped elsewhere 0.5 eV. Charges that weren't tried can be lower, as the film itself can trap further carriers. A bond is any contact within 0.45 Å of the covalent radii's sum that no third atom bridges at over 80°. Formation energies have the Fermi level at the method's own valence edge, and exchange atoms with ω-Ti. They leave out what the glass itself gained, where undoing the defect shows a gain. If the Ti held all the change, its formal valence would be the charge. An atom's spin or share is that in its Voronoi cell.", "charges_tried": ["+4", "+3", "+2", "+1", "0"], "site": "6 of 6", "place_angstrom": [2.71, 5.14, 0.95], "the_host_cells_atoms_by_number_of_bonds_in_r2scan": {"O": {"2": 54, "3": 21}, "Ta": {"4": 1, "5": 9, "6": 18, "7": 2}}, "structure_before_relaxing_made_from_the_r2scan_host": {"lattice_angstrom": [[11.771, -0.259, -0.158], [-0.258, 11.714, 0.072], [-0.147, 0.063, 10.835]], "positions_angstrom": {"O1": [6.88, 5.65, 2.78], "O2": [3.8, 0.93, 8.19], "O3": [10.75, 1.14, 3.87], "O4": [6.19, 8.53, 7.12], "O5": [8.62, 11.17, 3.33], "O6": [0.07, 5.25, 7.31], "O7": [11.25, 5.93, 4.68], "O8": [5.7, 2.17, 9.89], "O9": [7.59, 6.25, 7.73], "O10": [4.79, 5.9, 7.98], "O11": [0.36, 3.97, 9.86], "O12": [8.88, 4.71, 0.42], "O13": [8.34, 9.63, 6.53], "O14": [4.68, 4.22, 3.54], "O15": [10.03, 8.7, 3.91], "O16": [6.92, 3.32, 1.42], "O17": [3.72, 3.0, 0.75], "O18": [0.02, 7.33, 10.18], "O19": [7.99, 8.76, 2.0], "O20": [2.47, 4.02, 6.28], "O21": [2.38, 10.32, 9.46], "O22": [5.54, 10.63, 3.24], "O23": [1.29, 1.76, 7.26], "O24": [2.24, 11.01, 6.67], "O25": [1.93, 5.25, 3.95], "O26": [4.18, 1.75, 5.39], "O27": [5.2, 10.63, 8.81], "O28": [0.22, 9.36, 5.98], "O29": [8.71, 3.28, 3.51], "O30": [5.91, 9.42, 0.52], "O31": [2.63, 3.12, 8.89], "O32": [11.24, 0.87, 9.79], "O33": [4.19, 6.58, 5.5], "O34": [7.0, 7.18, 4.82], "O35": [10.67, 11.43, 1.7], "O36": [6.95, 1.12, 4.34], "O37": [3.32, 9.97, 1.47], "O38": [2.08, 2.46, 3.25], "O39": [4.24, 0.28, 0.14], "O40": [1.94, 1.11, 10.06], "O41": [7.75, 3.27, 7.35], "O42": [1.88, 0.48, 1.67], "O43": [-0.07, 3.37, 5.35], "O44": [5.27, 11.01, 6.23], "O45": [9.28, 1.61, 5.73], "O46": [8.77, 1.92, 9.84], "O47": [9.37, 9.86, 0.3], "O48": [9.12, 7.62, 10.1], "O49": [10.74, 8.2, 1.55], "O50": [4.25, 6.86, 3.08], "O51": [7.81, 0.35, 7.66], "O52": [9.7, 5.87, 2.59], "O53": [6.9, 6.97, 10.6], "O54": [10.74, 9.3, 8.57], "O55": [1.86, 6.74, 6.01], "O56": [1.03, 7.52, 3.08], "O57": [8.87, 1.57, 1.63], "O58": [0.51, 10.06, 0.28], "O59": [6.21, 4.84, 5.71], "O60": [0.43, 10.75, 3.52], "O61": [9.99, 5.4, 8.98], "O62": [2.64, 8.86, 4.65], "O63": [4.86, 3.24, 7.58], "O64": [4.79, 1.31, 2.74], "O65": [1.16, 0.84, 4.98], "O66": [9.68, 7.58, 6.49], "O67": [11.65, 2.16, 1.5], "O68": [6.76, 0.35, 0.83], "O69": [10.55, 11.29, 6.5], "O70": [6.91, 4.48, 9.39], "O71": [3.49, 8.67, 7.61], "O72": [2.02, 6.32, 8.67], "O73": [3.15, 11.3, 4.21], "O74": [10.78, 2.15, 7.67], "O75": [7.52, 9.66, 9.23], "Ta76": [7.51, 8.73, 10.9], "Ta77": [8.28, 4.61, 2.24], "Ta78": [7.33, 2.0, 0.21], "Ta79": [5.55, 5.86, 4.2], "Ta80": [9.51, 9.79, 2.37], "Ta81": [8.82, 1.89, 7.7], "Ta82": [6.67, 10.31, 7.66], "Ta83": [0.74, 2.27, 9.05], "Ta84": [7.74, 7.66, 6.42], "Ta85": [3.79, 2.84, 2.63], "Ta86": [1.61, 10.39, 4.97], "Ta87": [8.26, 5.8, 9.72], "Ta88": [5.14, 0.19, 4.53], "Ta89": [2.67, 7.04, 4.08], "Ta90": [10.46, 1.18, 0.57], "Ta91": [0.7, 1.01, 3.05], "Ta92": [11.39, 1.3, 5.82], "Ta93": [3.27, 2.45, 6.86], "Ta94": [0.82, 4.99, 5.5], "Ta95": [3.26, 6.86, 7.36], "Ta96": [0.15, 5.69, 9.08], "Ta97": [8.71, 1.35, 3.82], "Ta98": [3.45, 10.6, 8.03], "Ta99": [10.39, 9.36, 6.75], "Ta100": [3.81, 2.0, 9.96], "Ta101": [5.1, 10.8, 1.44], "Ta102": [10.8, 8.6, 10.43], "Ta103": [10.94, 7.14, 3.25], "Ta104": [6.14, 4.61, 7.6], "Ta105": [2.13, 10.98, 0.42], "Ti106": [2.71, 5.14, 0.95]}}, "gap_in_hse06_ev": 4.88, "gap_in_r2scan_ev": 3.79, "levels": [{"charges": "+4/+3", "above_valence_edge_in_hse06_ev": 2.25, "below_conduction_edge_in_hse06_ev": 2.63, "above_valence_edge_in_r2scan_ev": 1.77}, {"charges": "+3/+2", "above_valence_edge_in_hse06_ev": 3.98, "below_conduction_edge_in_hse06_ev": 0.9, "above_valence_edge_in_r2scan_ev": 3.03}, {"charges": "+2/+1", "above_valence_edge_in_hse06_ev": 3.95, "below_conduction_edge_in_hse06_ev": 0.93, "above_valence_edge_in_r2scan_ev": 3.16}, {"charges": "+1/0", "above_valence_edge_in_hse06_ev": 4.79, "below_conduction_edge_in_hse06_ev": 0.09, "above_valence_edge_in_r2scan_ev": 3.8}, {"charges": "+3/+1", "above_valence_edge_in_hse06_ev": 3.96, "below_conduction_edge_in_hse06_ev": 0.91, "above_valence_edge_in_r2scan_ev": 3.09}], "vertical_levels": [{"from_charge": "+4", "to_charge": "+3", "above_valence_edge_in_hse06_ev": 3.58, "below_conduction_edge_in_hse06_ev": 1.3}, {"from_charge": "+3", "to_charge": "+4", "above_valence_edge_in_hse06_ev": 0.94, "below_conduction_edge_in_hse06_ev": 3.94}, {"from_charge": "+2", "to_charge": "+3", "above_valence_edge_in_hse06_ev": 2.52, "below_conduction_edge_in_hse06_ev": 2.36}, {"from_charge": "+1", "to_charge": "+2", "above_valence_edge_in_hse06_ev": 3.39, "below_conduction_edge_in_hse06_ev": 1.48}, {"from_charge": "0", "to_charge": "+1", "above_valence_edge_in_hse06_ev": 3.91, "below_conduction_edge_in_hse06_ev": 0.97}], "u_by_charge_in_hse06_ev": {"+3": 1.73, "+2": -0.03, "+1": 0.84}, "states_in_hse06": [{"charge": "+4", "unpaired_electrons": 0, "lowest_of_the_charges_tried_at_fermi_levels": "below 2.25 eV", "formation_energy_in_r2scan_ev": -12.03, "correction_included_in_hse06_ev": 2.18, "bonds_of_the_added_Ti": "O at 1.78, O at 1.87, O at 1.97, O at 1.99, O at 2.02 Å", "other_minima": [{"uncorrected_energy_over_this_in_hse06_ev": 0.24, "unpaired_electrons": 0}], "unpaired_electrons_tried_in_either_method": [0], "starts": {"HSE06": 2, "r²SCAN": 11}, "largest_force_ev_per_angstrom": 0.046, "relaxed_positions_of_atoms_that_moved_over_0.15_angstrom": {"O1": [6.91, 5.48, 2.8], "O2": [3.57, 0.99, 8.0], "O5": [8.66, 11.1, 3.51], "O6": [0.33, 5.49, 7.54], "O7": [11.72, 6.07, 4.77], "O8": [5.62, 2.23, 10.11], "O10": [4.85, 6.11, 8.25], "O11": [0.36, 4.27, 10.25], "O12": [8.85, 5.06, 0.47], "O14": [4.78, 4.04, 3.36], "O15": [10.18, 8.61, 3.98], "O16": [7.13, 3.2, 1.41], "O17": [3.59, 3.15, 0.57], "O18": [-0.06, 7.53, 10.07], "O20": [2.47, 3.5, 6.18], "O21": [2.19, 10.31, 9.38], "O22": [5.69, 10.54, 2.93], "O23": [1.02, 1.66, 7.5], "O24": [2.31, 11.15, 6.46], "O25": [2.09, 5.16, 4.07], "O26": [4.18, 1.39, 5.06], "O27": [5.09, 10.71, 8.41], "O28": [0.44, 9.24, 6.24], "O29": [8.99, 3.12, 3.26], "O30": [5.72, 9.38, 0.33], "O31": [2.36, 3.41, 9.19], "O32": [11.02, 1.0, 9.81], "O33": [4.28, 6.81, 3.57], "O34": [7.0, 6.94, 4.92], "O35": [10.92, 11.07, 2.2], "O36": [6.96, 1.18, 4.05], "O37": [3.27, 9.99, 1.25], "O38": [2.19, 2.51, 3.08], "O39": [4.15, 0.33, -0.14], "O40": [1.82, 1.24, 10.05], "O41": [7.43, 3.36, 7.16], "O42": [1.98, 0.36, 1.8], "O43": [-0.1, 3.57, 5.61], "O44": [5.89, 11.01, 5.89], "O46": [8.48, 2.22, 9.57], "O47": [9.45, 10.22, 0.41], "O48": [9.02, 7.83, 10.15], "O50": [2.81, 5.57, 1.3], "O52": [9.63, 5.83, 2.93], "O53": [6.71, 7.18, 10.45], "O55": [2.59, 6.15, 6.51], "O56": [0.61, 6.6, 2.26], "O57": [8.99, 1.23, 1.37], "O58": [0.32, 10.39, 0.18], "O59": [5.53, 4.94, 5.87], "O60": [0.87, 10.91, 3.98], "O61": [9.77, 5.38, 8.96], "O62": [1.88, 8.17, 3.91], "O63": [4.65, 3.28, 8.13], "O64": [4.72, 1.04, 2.46], "O65": [1.27, 1.35, 5.11], "O67": [11.67, 1.68, 1.51], "O68": [6.81, 0.16, 0.54], "O70": [6.78, 4.58, 9.48], "O71": [3.29, 8.69, 7.5], "O72": [2.2, 6.12, 9.48], "O73": [3.6, 10.41, 4.47], "O74": [10.59, 2.31, 7.71], "O75": [7.5, 9.95, 9.28], "Ta76": [7.39, 8.91, 10.84], "Ta79": [5.62, 5.69, 4.16], "Ta80": [9.5, 9.69, 2.58], "Ta81": [8.63, 2.07, 7.66], "Ta82": [6.79, 10.35, 7.54], "Ta83": [0.55, 2.35, 9.17], "Ta85": [3.9, 2.7, 2.44], "Ta86": [1.86, 9.8, 4.95], "Ta87": [7.99, 5.98, 9.73], "Ta88": [5.34, -0.07, 4.3], "Ta89": [2.41, 6.54, 2.97], "Ta90": [10.52, 0.44, 0.68], "Ta92": [11.25, 1.39, 5.92], "Ta93": [2.79, 1.71, 6.26], "Ta94": [1.05, 4.97, 5.76], "Ta95": [3.23, 6.86, 8.01], "Ta96": [-0.23, 5.85, 9.24], "Ta98": [3.29, 10.55, 7.97], "Ta100": [3.82, 2.08, 9.6], "Ta101": [5.04, 10.85, 1.21], "Ta102": [10.7, 8.8, 10.5], "Ta103": [11.02, 6.96, 3.25], "Ta104": [5.93, 4.5, 7.71], "Ta105": [2.09, 11.1, 0.33], "Ti106": [2.41, 4.63, -0.16]}}, {"charge": "+3", "unpaired_electrons": 1, "carriers": "on or beside the defect", "lowest_of_the_charges_tried_at_fermi_levels": "above 2.25 eV and below 3.96 eV", "formation_energy_in_r2scan_ev": -10.27, "correction_included_in_hse06_ev": 1.39, "bonds_of_the_added_Ti": "O at 1.85, O at 1.99, O at 2.07, O at 2.11, O at 2.23 Å", "atoms_with_most_spin": [{"atom": "Ti106", "spin": 0.91}], "other_minima": [{"uncorrected_energy_over_this_in_hse06_ev": 0.72, "unpaired_electrons": 1}], "unpaired_electrons_tried_in_either_method": [1], "starts": {"HSE06": 4, "r²SCAN": 15}, "largest_force_ev_per_angstrom": 0.021, "relaxed_positions_of_atoms_that_moved_over_0.15_angstrom": {"O1": [6.94, 5.46, 2.79], "O2": [3.56, 0.99, 8.01], "O5": [8.66, 11.08, 3.52], "O6": [0.28, 5.45, 7.43], "O7": [11.74, 6.07, 4.71], "O8": [5.64, 2.2, 10.1], "O10": [4.79, 6.08, 8.28], "O11": [0.28, 4.25, 10.09], "O12": [8.87, 5.04, 0.44], "O14": [4.81, 4.01, 3.38], "O15": [10.19, 8.58, 3.97], "O16": [7.16, 3.17, 1.39], "O17": [3.66, 3.09, 0.63], "O18": [-0.06, 7.55, 10.11], "O20": [2.49, 3.5, 6.15], "O21": [2.17, 10.27, 9.39], "O22": [5.67, 10.49, 2.93], "O23": [1.03, 1.72, 7.5], "O24": [2.29, 11.17, 6.47], "O25": [2.1, 5.12, 3.99], "O26": [4.19, 1.38, 5.05], "O27": [5.07, 10.69, 8.4], "O28": [0.45, 9.22, 6.25], "O29": [9.01, 3.1, 3.24], "O30": [5.73, 9.36, 0.33], "O31": [2.4, 3.42, 9.22], "O32": [11.02, 1.03, 9.8], "O33": [4.3, 6.81, 3.67], "O34": [7.04, 6.91, 4.91], "O35": [10.92, 11.04, 2.22], "O36": [6.97, 1.17, 4.03], "O37": [3.25, 9.97, 1.22], "O38": [2.2, 2.47, 3.09], "O39": [4.15, 0.31, -0.15], "O40": [1.83, 1.26, 10.07], "O41": [7.43, 3.37, 7.16], "O42": [2.0, 0.3, 1.83], "O43": [-0.09, 3.55, 5.54], "O44": [5.92, 11.01, 5.88], "O46": [8.48, 2.2, 9.56], "O47": [9.41, 10.22, 0.43], "O48": [9.04, 7.86, 10.15], "O50": [3.0, 5.78, 1.28], "O52": [9.67, 5.81, 2.88], "O53": [6.75, 7.19, 10.44], "O54": [10.65, 9.42, 8.58], "O55": [2.58, 6.15, 6.44], "O56": [0.66, 6.61, 2.23], "O57": [9.03, 1.19, 1.34], "O58": [0.25, 10.5, 0.15], "O59": [5.55, 4.95, 5.89], "O60": [0.88, 10.88, 4.01], "O61": [9.81, 5.52, 8.93], "O62": [1.9, 8.19, 3.89], "O63": [4.67, 3.27, 8.14], "O64": [4.73, 0.98, 2.46], "O65": [1.27, 1.33, 5.13], "O67": [11.69, 1.63, 1.51], "O68": [6.81, 0.13, 0.55], "O69": [10.65, 11.29, 6.39], "O70": [6.82, 4.59, 9.47], "O71": [3.25, 8.72, 7.41], "O72": [2.04, 6.25, 9.3], "O73": [3.61, 10.4, 4.5], "O74": [10.58, 2.32, 7.68], "O75": [7.49, 9.94, 9.27], "Ta76": [7.4, 8.92, 10.85], "Ta78": [7.4, 1.85, 0.14], "Ta79": [5.64, 5.66, 4.17], "Ta80": [9.5, 9.68, 2.59], "Ta81": [8.62, 2.07, 7.65], "Ta82": [6.78, 10.34, 7.54], "Ta83": [0.56, 2.4, 9.19], "Ta85": [3.91, 2.65, 2.48], "Ta86": [1.87, 9.77, 4.97], "Ta87": [8.05, 5.98, 9.72], "Ta88": [5.35, -0.09, 4.29], "Ta89": [2.46, 6.55, 2.93], "Ta90": [10.56, 0.39, 0.66], "Ta91": [0.82, 1.0, 3.16], "Ta92": [11.25, 1.4, 5.92], "Ta93": [2.8, 1.7, 6.26], "Ta94": [1.08, 4.95, 5.68], "Ta95": [3.2, 6.88, 7.94], "Ta96": [-0.14, 5.87, 9.15], "Ta98": [3.27, 10.55, 7.98], "Ta100": [3.82, 2.08, 9.63], "Ta101": [5.02, 10.82, 1.21], "Ta102": [10.72, 8.79, 10.49], "Ta103": [11.05, 6.95, 3.21], "Ta104": [5.92, 4.52, 7.75], "Ta105": [2.07, 11.11, 0.32], "Ti106": [2.52, 4.69, -0.14]}}, {"charge": "+2", "unpaired_electrons": 0, "carriers": "on or beside the defect", "formation_energy_in_r2scan_ev": -7.23, "correction_included_in_hse06_ev": 0.8, "bonds_of_the_added_Ti": "O at 1.88, O at 1.98, O at 2.00, O at 2.16, O at 2.49 Å", "other_minima": [{"uncorrected_energy_over_this_in_hse06_ev": 0.34, "unpaired_electrons": 0}], "unpaired_electrons_tried_in_either_method": [0, 2], "starts": {"HSE06": 3, "r²SCAN": 19}, "largest_force_ev_per_angstrom": 0.026, "relaxed_positions_of_atoms_that_moved_over_0.15_angstrom": {"O1": [6.9, 5.46, 2.78], "O2": [3.56, 1.03, 8.02], "O5": [8.63, 11.08, 3.51], "O6": [0.39, 5.36, 7.47], "O7": [11.73, 6.07, 4.76], "O8": [5.64, 2.2, 10.1], "O10": [4.86, 6.16, 8.19], "O11": [0.14, 4.13, 10.06], "O12": [8.88, 5.04, 0.48], "O14": [4.79, 4.0, 3.38], "O15": [10.16, 8.6, 4.01], "O16": [7.15, 3.17, 1.41], "O18": [0.02, 7.6, 10.19], "O20": [2.49, 3.49, 6.14], "O21": [2.17, 10.24, 9.38], "O22": [5.66, 10.48, 2.93], "O23": [1.01, 1.74, 7.48], "O24": [2.26, 11.22, 6.48], "O25": [2.06, 5.09, 3.97], "O26": [4.17, 1.37, 5.06], "O27": [5.06, 10.67, 8.4], "O28": [0.45, 9.2, 6.27], "O29": [9.01, 3.1, 3.25], "O30": [5.74, 9.36, 0.34], "O31": [2.36, 3.46, 9.23], "O32": [11.0, 0.97, 9.78], "O33": [4.27, 6.77, 3.65], "O34": [7.02, 6.9, 4.9], "O35": [10.92, 11.02, 2.24], "O36": [6.95, 1.17, 4.01], "O37": [3.26, 9.97, 1.2], "O38": [2.17, 2.43, 3.1], "O39": [4.15, 0.3, -0.17], "O40": [1.83, 1.26, 10.07], "O41": [7.41, 3.35, 7.15], "O42": [2.0, 0.27, 1.84], "O43": [-0.12, 3.53, 5.53], "O44": [5.93, 11.01, 5.88], "O46": [8.47, 2.2, 9.55], "O47": [9.39, 10.22, 0.46], "O48": [9.07, 7.86, 10.18], "O50": [2.87, 5.74, 1.25], "O52": [9.63, 5.83, 2.95], "O53": [6.79, 7.17, 10.43], "O55": [2.62, 6.18, 6.36], "O56": [0.59, 6.6, 2.27], "O57": [9.03, 1.2, 1.33], "O58": [0.24, 10.53, 0.16], "O59": [5.57, 4.92, 5.88], "O60": [0.89, 10.85, 4.03], "O61": [9.89, 5.58, 9.01], "O62": [1.89, 8.18, 3.9], "O63": [4.66, 3.35, 8.21], "O64": [4.71, 0.95, 2.47], "O65": [1.25, 1.33, 5.12], "O67": [11.71, 1.6, 1.5], "O68": [6.81, 0.14, 0.56], "O71": [3.23, 8.82, 7.27], "O72": [2.14, 6.36, 9.19], "O73": [3.62, 10.38, 4.54], "O74": [10.55, 2.29, 7.67], "O75": [7.49, 9.91, 9.26], "Ta76": [7.4, 8.89, 10.86], "Ta78": [7.4, 1.86, 0.14], "Ta79": [5.61, 5.63, 4.16], "Ta80": [9.48, 9.67, 2.59], "Ta81": [8.6, 2.05, 7.64], "Ta82": [6.78, 10.32, 7.54], "Ta83": [0.52, 2.4, 9.2], "Ta85": [3.89, 2.62, 2.48], "Ta86": [1.88, 9.74, 5.01], "Ta87": [8.16, 5.98, 9.7], "Ta88": [5.34, -0.1, 4.3], "Ta89": [2.42, 6.51, 2.91], "Ta90": [10.56, 0.36, 0.66], "Ta91": [0.8, 0.96, 3.17], "Ta92": [11.24, 1.39, 5.92], "Ta93": [2.78, 1.69, 6.27], "Ta94": [1.07, 4.92, 5.7], "Ta95": [3.27, 6.97, 7.81], "Ta96": [0.02, 5.9, 9.21], "Ta98": [3.25, 10.62, 7.99], "Ta100": [3.8, 2.15, 9.68], "Ta101": [5.02, 10.83, 1.21], "Ta102": [10.75, 8.78, 10.52], "Ta103": [11.02, 6.95, 3.27], "Ta104": [5.95, 4.55, 7.77], "Ta105": [2.07, 11.13, 0.31], "Ti106": [2.25, 4.84, -0.28]}}, {"charge": "+1", "unpaired_electrons": 1, "carriers": "on or beside the defect", "lowest_of_the_charges_tried_at_fermi_levels": "above 3.96 eV and below 4.79 eV", "formation_energy_in_r2scan_ev": -4.08, "correction_included_in_hse06_ev": 0.32, "bonds_of_the_added_Ti": "O at 1.97, O at 2.07, O at 2.09, O at 2.24, O at 2.59 Å", "atoms_with_most_spin": [{"atom": "Ti106", "spin": 1.27}, {"atom": "Ta96", "spin": -0.27, "from_the_added_atom_angstrom": 2.8, "bonds": "O at 1.86, O at 1.96, O at 1.98, O at 1.98, O at 2.16 Å"}], "other_minima": [{"uncorrected_energy_over_this_in_hse06_ev": -0.09, "unpaired_electrons": 3, "carriers": "some trapped elsewhere in the film"}, {"uncorrected_energy_over_this_in_hse06_ev": 0.1, "unpaired_electrons": 1}, {"uncorrected_energy_over_this_in_hse06_ev": 0.14, "unpaired_electrons": 3, "carriers": "some trapped elsewhere in the film"}, {"uncorrected_energy_over_this_in_hse06_ev": 0.32, "unpaired_electrons": 1}, {"uncorrected_energy_over_this_in_hse06_ev": 0.39, "unpaired_electrons": 1, "carriers": "some trapped elsewhere in the film"}, {"uncorrected_energy_over_this_in_hse06_ev": 0.5, "unpaired_electrons": 1}, {"uncorrected_energy_over_this_in_hse06_ev": 0.52, "unpaired_electrons": 3, "carriers": "some trapped elsewhere in the film"}], "unpaired_electrons_tried_in_either_method": [1, 3], "starts": {"HSE06": 9, "r²SCAN": 25}, "largest_force_ev_per_angstrom": 0.034, "relaxed_positions_of_atoms_that_moved_over_0.15_angstrom": {"O2": [3.57, 1.03, 8.02], "O5": [8.62, 11.1, 3.48], "O6": [0.45, 5.33, 7.49], "O7": [11.74, 6.09, 4.79], "O8": [5.57, 2.3, 10.17], "O10": [4.88, 6.16, 8.21], "O11": [0.01, 4.01, 9.99], "O12": [8.88, 5.06, 0.53], "O14": [4.77, 4.03, 3.39], "O15": [10.18, 8.63, 4.01], "O16": [7.13, 3.22, 1.45], "O17": [3.56, 3.1, 0.66], "O18": [0.03, 7.57, 10.21], "O20": [2.5, 3.5, 6.14], "O21": [2.21, 10.25, 9.38], "O22": [5.67, 10.54, 2.92], "O23": [0.99, 1.72, 7.45], "O24": [2.26, 11.22, 6.48], "O25": [2.06, 5.08, 3.98], "O26": [4.17, 1.38, 5.07], "O27": [5.08, 10.67, 8.42], "O28": [0.46, 9.21, 6.29], "O29": [8.97, 3.15, 3.3], "O30": [5.76, 9.41, 0.33], "O31": [2.3, 3.4, 9.16], "O32": [10.96, 0.89, 9.79], "O33": [4.26, 6.81, 3.79], "O34": [7.05, 6.9, 4.91], "O35": [10.91, 11.04, 2.21], "O36": [6.95, 1.19, 4.03], "O37": [3.29, 10.0, 1.21], "O38": [2.16, 2.45, 3.09], "O39": [4.15, 0.34, -0.16], "O40": [1.81, 1.24, 10.09], "O41": [7.41, 3.34, 7.14], "O42": [2.0, 0.26, 1.86], "O43": [-0.12, 3.54, 5.53], "O44": [5.89, 11.0, 5.88], "O46": [8.44, 2.18, 9.55], "O47": [9.39, 10.23, 0.47], "O48": [9.08, 7.84, 10.17], "O50": [3.02, 5.93, 1.32], "O52": [9.62, 5.86, 3.0], "O53": [6.8, 7.16, 10.46], "O55": [2.64, 6.19, 6.36], "O56": [0.6, 6.61, 2.3], "O57": [8.99, 1.27, 1.38], "O58": [0.31, 10.44, 0.17], "O59": [5.6, 4.92, 5.91], "O60": [0.84, 10.87, 4.04], "O61": [9.92, 5.53, 9.07], "O62": [1.87, 8.22, 3.91], "O63": [4.66, 3.36, 8.21], "O64": [4.71, 1.01, 2.46], "O65": [1.24, 1.34, 5.1], "O67": [11.69, 1.61, 1.49], "O68": [6.8, 0.21, 0.54], "O69": [10.63, 11.27, 6.37], "O71": [3.26, 8.83, 7.25], "O72": [2.18, 6.44, 9.19], "O73": [3.59, 10.42, 4.5], "O74": [10.53, 2.25, 7.66], "O75": [7.5, 9.87, 9.25], "Ta76": [7.4, 8.86, 10.86], "Ta79": [5.6, 5.65, 4.19], "Ta80": [9.48, 9.68, 2.58], "Ta81": [8.59, 2.04, 7.64], "Ta82": [6.78, 10.31, 7.54], "Ta83": [0.46, 2.37, 9.19], "Ta85": [3.86, 2.67, 2.48], "Ta86": [1.86, 9.77, 5.01], "Ta87": [8.23, 5.97, 9.7], "Ta88": [5.33, -0.07, 4.3], "Ta89": [2.43, 6.54, 2.95], "Ta90": [10.49, 0.4, 0.67], "Ta92": [11.23, 1.39, 5.9], "Ta93": [2.75, 1.7, 6.27], "Ta94": [1.08, 4.92, 5.71], "Ta95": [3.3, 6.99, 7.8], "Ta96": [0.11, 5.84, 9.25], "Ta98": [3.27, 10.63, 7.98], "Ta100": [3.73, 2.18, 9.66], "Ta101": [5.02, 10.88, 1.2], "Ta102": [10.78, 8.74, 10.52], "Ta103": [11.04, 6.97, 3.29], "Ta104": [5.96, 4.55, 7.8], "Ta105": [2.08, 11.14, 0.31], "Ti106": [2.51, 4.85, -0.24]}}, {"charge": "0", "unpaired_electrons": 0, "carriers": "on or beside the defect", "lowest_of_the_charges_tried_at_fermi_levels": "above 4.79 eV", "formation_energy_in_r2scan_ev": -0.28, "bonds_of_the_added_Ti": "O at 1.96, O at 2.04, O at 2.05, O at 2.11 Å", "other_minima": [{"uncorrected_energy_over_this_in_hse06_ev": -0.3, "unpaired_electrons": 4, "carriers": "some trapped elsewhere in the film"}, {"uncorrected_energy_over_this_in_hse06_ev": -0.22, "unpaired_electrons": 2, "carriers": "some trapped elsewhere in the film"}, {"uncorrected_energy_over_this_in_hse06_ev": 0.09, "unpaired_electrons": 0}, {"uncorrected_energy_over_this_in_hse06_ev": 0.1, "unpaired_electrons": 2, "carriers": "some trapped elsewhere in the film"}, {"uncorrected_energy_over_this_in_hse06_ev": 0.63, "unpaired_electrons": 0}], "unpaired_electrons_tried_in_either_method": [0, 2, 4], "starts": {"HSE06": 7, "r²SCAN": 29}, "largest_force_ev_per_angstrom": 0.016, "relaxed_positions_of_atoms_that_moved_over_0.15_angstrom": {"O2": [3.55, 1.1, 7.99], "O5": [8.6, 11.09, 3.47], "O6": [0.48, 5.33, 7.56], "O7": [11.72, 6.08, 4.82], "O8": [5.54, 2.35, 10.1], "O10": [4.92, 6.27, 8.2], "O11": [-0.28, 3.87, 9.98], "O12": [8.9, 5.06, 0.53], "O14": [4.75, 4.05, 3.44], "O15": [10.19, 8.62, 4.01], "O16": [7.09, 3.26, 1.43], "O17": [3.49, 3.12, 0.81], "O18": [0.11, 7.46, 10.26], "O20": [2.47, 3.51, 6.16], "O21": [2.2, 10.32, 9.37], "O22": [5.66, 10.56, 2.93], "O23": [0.95, 1.7, 7.44], "O24": [2.27, 11.24, 6.46], "O25": [2.06, 5.09, 4.02], "O26": [4.1, 1.42, 5.01], "O27": [5.08, 10.67, 8.47], "O28": [0.46, 9.21, 6.31], "O29": [8.91, 3.18, 3.32], "O30": [5.8, 9.46, 0.35], "O31": [2.03, 3.49, 9.23], "O32": [10.88, 0.78, 9.8], "O33": [4.25, 6.84, 3.83], "O34": [7.08, 6.9, 4.9], "O35": [10.9, 11.02, 2.21], "O36": [6.92, 1.18, 4.04], "O37": [3.31, 9.99, 1.2], "O39": [4.13, 0.39, -0.08], "O40": [1.76, 1.26, 10.13], "O41": [7.33, 3.31, 7.14], "O42": [1.99, 0.25, 1.9], "O43": [-0.15, 3.55, 5.58], "O44": [5.82, 11.02, 5.91], "O45": [9.14, 1.64, 5.64], "O46": [8.41, 2.16, 9.53], "O47": [9.35, 10.23, 0.51], "O48": [9.12, 7.84, 10.19], "O50": [3.05, 5.9, 1.36], "O52": [9.61, 5.85, 3.01], "O53": [6.84, 7.16, 10.47], "O55": [2.62, 6.23, 6.38], "O56": [0.6, 6.59, 2.32], "O57": [8.95, 1.3, 1.44], "O58": [0.37, 10.33, 0.2], "O59": [5.6, 4.97, 5.92], "O60": [0.81, 10.85, 4.06], "O61": [10.02, 5.57, 9.12], "O62": [1.86, 8.21, 3.93], "O63": [4.55, 3.53, 8.23], "O64": [4.7, 1.0, 2.48], "O65": [1.19, 1.32, 5.11], "O67": [11.66, 1.59, 1.48], "O68": [6.79, 0.26, 0.53], "O71": [3.24, 8.89, 7.29], "O72": [2.28, 6.37, 9.24], "O73": [3.56, 10.42, 4.47], "O74": [10.47, 2.19, 7.65], "O75": [7.5, 9.83, 9.23], "Ta76": [7.41, 8.86, 10.88], "Ta79": [5.59, 5.67, 4.2], "Ta80": [9.47, 9.66, 2.59], "Ta81": [8.53, 2.02, 7.62], "Ta83": [0.36, 2.3, 9.2], "Ta85": [3.82, 2.65, 2.6], "Ta86": [1.85, 9.77, 5.02], "Ta87": [8.3, 5.98, 9.69], "Ta88": [5.3, -0.07, 4.3], "Ta89": [2.43, 6.53, 2.97], "Ta90": [10.42, 0.4, 0.7], "Ta92": [11.19, 1.38, 5.9], "Ta93": [2.72, 1.7, 6.28], "Ta94": [1.06, 4.93, 5.77], "Ta95": [3.31, 7.04, 7.8], "Ta96": [0.24, 5.67, 9.38], "Ta98": [3.28, 10.73, 8.01], "Ta100": [3.61, 2.35, 9.74], "Ta101": [5.01, 10.93, 1.2], "Ta103": [11.03, 6.95, 3.31], "Ta104": [5.94, 4.59, 7.82], "Ta105": [2.1, 11.16, 0.33], "Ti106": [2.84, 4.81, -0.27]}}]}